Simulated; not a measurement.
{"formula": "Ru6ZnSi5", "space_group": "Immm", "property": "surface energy and work function", "of": {"face": "(0 1 1)", "terminations": ["Zn, with Ru at 0.45 Å beneath it as cut", "Ru, with Si at 0.42 Å and Ru at 0.92 Å beneath it as cut"]}, "method": {"name": "r²SCAN on a slab", "program": "dft", "known_error": "In our r²SCAN tests, work functions were 0.2 eV too low on average and up to 0.7 (37 faces of 16 crystals), and five elements' mean surface energies within 21% of measurement; compounds' are untested."}, "notes": ["The surface stress is rough: in our test on one face of a metal, it went from 0.8 to 1.9 N/m with the mesh and the thickness.", "The cut breaks 28.4 Ru–Si (2.50 to 2.55 Å), 17.7 Ru–Ru (2.85 to 3.04 Å), 14.2 Ru–Zn (2.56 to 2.59 Å) and 10.6 Zn–Si (2.89 to 2.93 Å) bonds per nm², for the two new faces together.", "The slab's two sides differ, so its energy and stress are their means, and any pair of numbers is in the order of the terminations.", "The slab is bare and stoichiometric. A learned potential (PET-OMat) chose its cut and starting positions, from which r²SCAN relaxed it, with its middle held. A reconstruction may have been missed, and no other thickness was tried."], "structure": {"cell": {"a": 4.122, "b": 5.851, "c": 12.377}, "sites": [["Ru", "4g", 0, 0.2594, 0], ["Ru", "8l", 0, 0.2446, 0.3294], ["Zn", "2b", 0, 0.5, 0.5], ["Si", "2c", 0.5, 0.5, 0], ["Si", "4i", 0, 0, 0.1636], ["Si", "4j", 0.5, 0, 0.3326]], "relaxed_in": "r²SCAN", "starting_structure": "a guess, made by putting other elements into another crystal's structure, and relaxing or resizing it with learned potentials", "slab": {"atoms": 24, "thickness_A": 10.6, "surface_cell": {"a": 4.12, "b": 7.15, "gamma": 73.2}}}, "values": {"mean_surface_energy_J_per_m2": 2.36, "work_function_eV": [4.18, 4.15], "mean_tensile_surface_stress_averaged_over_directions_N_per_m": 3.0, "outer_atoms_move_out_from_slab_middle_A": [{"Zn": 0.06}, {"Ru": -0.19}]}, "ground_state": {"method": "r²SCAN", "program": "dft", "energy_above_hull_meV_per_atom": 0, "magnetic_order": "none"}, "notes_on_the_results": {"notes": ["Another cut of this face gives 2.33 J/m²."]}, "run_times": {"this_property": ["The learned potential PET-OMat, first guess at the structure, which DFT may not use (12 atoms): 10 s on 4 vCPUs (AMD EPYC).", "The learned potential PET-OMat, screening and relaxations of candidate slabs, 3 runs (at most 112 atoms): from 27 s (1 face) to 4.7 min (15 faces) on 16 vCPUs (AMD EPYC), summing to 6.1 min.", "r²SCAN relaxation in a fixed cell, 4 runs (cell with vacuum): from 38 s (24 atoms, 63 k-points, 5 steps) to 1.8 min (48 atoms, 30 k-points, 6 steps) on 16 vCPUs (Intel Xeon), summing to 5.1 min.", "r²SCAN single point, 8 runs: from 45 s (24 atoms, 140 k-points, cell with vacuum) to 1.9 min (12 atoms, 1,600 k-points) on 16 vCPUs (Intel Xeon), summing to 9.7 min.", "Together these used 5.6 vCPU-hours.", "These runs were for 4 cuts of its faces together."]}}